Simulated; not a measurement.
{"formula": "Ca2Mg3Cd", "space_group": "P6_3/mmc", "property": "orbital make-up of the electronic states", "method": {"name": "r²SCAN, with Löwdin's projections of the states", "program": "our DFT code", "known_error": "In our tests on 61 crystals, our DFT code and VASP agreed within 0.05 eV on a centre and 1 point on a share nine times in ten, but another choice of orbitals often changes a share by 10 to 60% of itself, and typically moves a centre by 0.1 eV, or by 0.3 for an early metal's d and 0.7 for a metal's p."}, "notes": ["Our DFT code projects the states on free atoms' orbitals, made orthogonal by Löwdin's method, and our own script averages over energy, so counts and shares are approximate.", "A shell's centre is the mean energy of the middle 80% of its filled states, over all its element's atoms, and its marks are the means around their 10% and 90% points. Its count includes its share of the bonds, so a formally empty shell has one too.", "In our tests against measurement (in arXiv:1505.05245 and arXiv:2007.11150), r²SCAN put the d states of Zn and Cd 1.6 to 3.2 eV too high.", "Energies are from the Fermi level, and states are counted down to −17 eV. A shell may have gaps between its marks, so its centre is a mean and needn't be a level. Weight in a distant band can pull a mark far out, and the centre too.", "Densities of states are of both spins, and are converged to about 5%, except beside narrow peaks and in dips. Those at the Fermi level are averaged over about 0.1 eV, so beside a steep edge they take in its tail.", "The empty d shell of Ca is projected on for the shares, and not for the counts.", "The d shell of Ca is wide enough to take in part of the neighbours' states, so its weight at the Fermi level can be too high."], "caution": "Some of these results are doubtful; see the notes after them.", "values": {"filled_shells": {"Cd 4d": {"electrons_per_atom": 10.0, "centre_eV": -8.89, "lower_mark_eV": -9.0, "upper_mark_eV": -8.8}}, "states_at_the_fermi_level_per_eV_per_atom": 0.53, "mean_states_per_eV_per_atom_in_ranges_from_the_fermi_level": {"−1.5 to 0 eV": 0.52, "−0.3 to 0 eV": 0.67, "0 to 0.3 eV": 0.47, "0 to 1.5 eV": 0.62}, "shares_at_the_fermi_level_percent": {"Ca 3d": 40, "the rest": 60}, "states_at_the_fermi_level_per_eV_per_atom_of_its_element": {"Ca 3d": 0.63, "Cd 4d": 0.005}}, "structure": {"cell": {"a": 6.146, "c": 9.877}, "sites": [["Ca", "4f", "1/3", "2/3", 0.0598], ["Mg", "6h", 0.8337, 0.6674, 0.25], ["Cd", "2a", 0, 0, 0]], "relaxed_in": "r²SCAN", "starting_structure": "a guess, made by putting other elements into another crystal's structure, and relaxing or resizing it with learned potentials"}, "ground_state": {"method": "r²SCAN", "program": "our DFT code", "energy_above_hull_meV_per_atom": 0, "magnetic_order": "none"}, "notes_on_the_results": {"notes": ["Within 1.5 eV of the Fermi level the density of states, per eV and atom and averaged over about 0.1 eV, is highest (0.90) at +1.35 eV. Within 1.5 eV of the Fermi level it is lowest (0.36) at −1.35 eV.", "The rest of the states lies in shells that aren't named, such as most elements' outer s, or in no orbital, as between the atoms. At the Fermi level it is so large that the named shells are a poor description. Most metals' empty p shells aren't projected on, so their neighbours' counts and shares take in part of that weight.", "The remaining notes are on the crystal's structure and ground state.", "Learned potentials relaxed some other structures of this formula and put them higher, and DFT didn't calculate them, so one may still be lower."]}, "run_times": {"this_property": ["Our DFT code, r²SCAN single point with density of states, 2 runs (12 atoms, 196 k-points, 1,183-point k-mesh for the density of states): 20 to 27 s each on 16 vCPUs (Intel Xeon).", "Of these, the runs added for the analysis of the shells (methods run: r²SCAN) used 7.2 vCPU-minutes.", "Of these, the runs added for the analysis of the Fermi level (methods run: r²SCAN) used 5.3 vCPU-minutes.", "A calculation may also rest on runs that weren't added for it."]}}